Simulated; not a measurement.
{"formula": "Ag2ZnO4", "space_group": "I4_1/a", "property": "refractive index and optical absorption", "method": {"name": "r²SCAN by independent particles, moved to HSE06's gap, without excitons, local fields, phonons or spin–orbit coupling", "program": "dft", "known_error": "In our tests on 54 crystals with direct gaps over 1.2 eV, it missed the refractive index measured below the gap by 3% on average, while Abbe numbers were about a quarter too high, and absorption near the edge was often only half the measured."}, "notes": ["The onsets share the error of HSE06's gap. In our one test on a compound with trivalent Cu, Ag or Au, the mixed-valent AgO, HSE06's gap was a few tenths of an eV narrower than the measured one, though it often overstates other metals' gaps between d levels.", "Coordinates of k are in the reciprocal axes of the conventional cell.", "The remaining notes are on the crystal's structure and ground state.", "The gap of an oxide of Zn, Cd, In or tetravalent Sn in r²SCAN is often half the real one."], "caution": "Some of these results are doubtful; see the notes after them.", "values": {"refractive_index_at_long_wavelengths": 2.93, "electronic_permittivity": 8.57, "refractive_index_at_589_nm": 3.48, "refractive_index_at_589_nm_by_polarisation": {"across c": 3.44, "along c": 3.56}, "birefringence_at_long_wavelengths": 0.237, "birefringence_at_589_nm": 0.122, "abbe_number": null, "onset_of_direct_absorption_at_1_per_μm_eV": 2.27, "onset_above_band_gap_eV": 0.09, "onset_of_direct_absorption_at_10_per_μm_eV": 2.47, "direct_absorption_at_589_nm_per_μm": 0, "efficiency_of_an_ideal_solar_cell_0.5_μm_thick_by_direct_absorption_percent": 16.3}, "structure": {"origin_choice": 2, "cell": {"a": 5.584, "c": 10.382}, "sites": [["Ag", "8c", 0, 0, 0], ["Zn", "4b", 0, 0.25, 0.625], ["O", "16f", 0.1885, 0.0622, 0.8381]], "relaxed_in": "r²SCAN", "starting_structure": "a guess, made by putting other elements into a structure that a learned potential had relaxed, and scaling its cell"}, "ground_state": {"method": "r²SCAN", "program": "dft", "energy_above_hull_meV_per_atom": 115, "magnetic_order": "none"}, "notes_on_the_results": {"notes": ["Every transition is moved up by 1.14 eV, which makes the least direct gap 2.25 eV, as in HSE06. The band gap in HSE06 is 2.18 eV, and without phonons nothing is absorbed between the two.", "The transition across r²SCAN's least direct gap, at the zone-boundary point k = (0.5, 0, 0.5), is forbidden or nearly so: its Kane energy 2|p|²/m is under 0.01 eV. The first transition at that point whose mean Kane energy is 1 eV or more lies 1.35 eV higher.", "Some polarisation reaches 1 per μm at 2.26 eV, and at 2.38 eV all of them do, a spread of 0.12 eV. By axis, it is first reached at 2.26 eV across c and 2.38 eV along c.", "Up to 9 eV, the mean ε₂, smoothed, has peaks of 6.9 at 2.6 eV, 19 at 3.7 eV and 3.8 at 7.9 eV.", "The mean index rises by 0.7794 from 656 to 486 nm, for an Abbe number of 3.2, which doesn't count, since the crystal absorbs at or near those wavelengths.", "Sunlight (AM1.5G) offers 10.9 mA/cm² above the band gap of 2.18 eV, of which a film 500 nm thick on a mirror, with no reflection at its front, absorbs 9.4 by direct transitions. With only the radiative loss of a perfect absorber with that gap, a film's efficiency would be 16.3%. That is as uncertain as the absorption near the edge.", "The shift exceeds the gap that it corrects, so the strength of the absorption near the edge is uncertain.", "In hindsight, the test on AgO probably shows no error of HSE06's."]}, "run_times": {"this_property": ["HSE06 single point with band energies (14 atoms, 5×5×5 k-mesh, bands at 6 k-points): 37 s on 16 vCPUs (AMD EPYC).", "r²SCAN single point with independent-particle optics, 2 runs (14 atoms, 5×5×5 k-mesh): 12 s (1 k-point for the optics, 18 empty bands) and 1.9 min (38 empty bands) on 4 vCPUs (AMD EPYC).", "Together these used 18 vCPU-minutes."]}}